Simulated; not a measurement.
{"formula": "Ti2VO6", "space_group": "P4_2/mnm", "property": "surface energy and band edges", "of": {"face": "(1 0 1)", "termination": "half a plane of V, with O at 0.12 Å beneath it as cut"}, "method": {"name": "r²SCAN+U (U = 1.4 eV on Ti and 1 eV on V) on a slab", "program": "dft", "known_error": "Magnets with a gap are untested, and on ten faces of other crystals ionisation energies were on average 0.8 eV too low in r²SCAN and 0.4 eV off in HSE06, and up to 1.7 and 1.1 too low. No slab in those tests had a U."}, "notes": ["The slab was started in the crystal's magnetic order, and no other was tried at the face.", "The band edges are the crystal's own, and leave out the face's states in the gap.", "The moments are sizes, for each element's outermost atoms, however deep those lie. Each is within a sphere whose radius is about 0.4 of its atom's shortest bond, so a change in that bond at the face changes the value by that alone.", "The cut leaves half of one plane on each side, and a face that ends in a whole plane can have very different values.", "The cut breaks 13.2 V–O (1.91 to 1.95 Å) and 8.8 Ti–O (1.93 Å) bonds per nm², for the two new faces together.", "The slab is bare and stoichiometric. A learned potential (PET-OMat) chose its cut and starting positions, from which r²SCAN+U relaxed it, with its middle held. A reconstruction may have been missed.", "The remaining notes are on the crystal's structure and ground state.", "r²SCAN+U can choose the wrong magnetic order, or give one to a crystal that really has none.", "A U can give moments to a compound with one d electron that really has none, as it does the metal SrVO₃, and VO₂, whose ions really pair."], "caution": "Some of these results are doubtful; see the notes after them.", "structure": {"cell": {"a": 4.549, "c": 8.904}, "sites": [["Ti", "4e", 0, 0, 0.3308], ["V", "2a", 0, 0, 0], ["O", "4f", 0.2968, 0.2968, 0], ["O", "8j", 0.3043, 0.3043, 0.3332]], "relaxed_in": "r²SCAN+U (U = 1.4 eV on Ti and 1 eV on V)", "starting_structure": "a calculated one from the Alexandria database", "slab": {"atoms": 180, "thickness_A": 20.3, "surface_cell": {"a": 9.1, "b": 10.0, "gamma": 90.0}}}, "values": {"surface_energy_J_per_m2": 1.15, "ionisation_energy_eV": 6.54, "electron_affinity_eV": 5.25, "gap_at_face_eV": 0.74, "filled_surface_states_above_valence_top_eV": 0.54, "tensile_surface_stress_averaged_over_directions_N_per_m": -1.0, "outer_atoms_move_out_from_slab_middle_A": {"V": -0.35}, "moment_within_spheres_of_topmost_atoms_μB": {"V": 0.7}, "their_moment_within_spheres_in_the_crystal_μB": {"V": 0.81}}, "ground_state": {"method": "r²SCAN+U", "program": "dft", "energy_above_hull_meV_per_atom": 21, "magnetic_order": "antiferromagnetic"}, "notes_on_the_results": {"notes": ["Those differ slightly, which adds to the error of any difference between the runs, and can by itself fail a check.", "Relaxing forms new V–O bonds of 1.82 Å in place of severed ones.", "It moves O atoms by up to 2.5 Å, so the values are of a face that has rearranged, and may no longer end as it was cut.", "The surface energy isn't converged with thickness, or else the two slabs' spins or orbitals are in different states: a thinner slab gives 1.24 J/m².", "A calculation of the band edges in HSE06 failed.", "The surface stress isn't converged with thickness: a thinner slab gives -0.5 N/m.", "In the slab's middle, the orbitals that have a U started from the crystal's own filling. Near its faces they went on from a thinner slab's, which had started from that too. The free atoms were slightly shaken. Some or all of the outer V ions ended in another filling than the crystal's. The outer ions' other fillings weren't searched, and one may lie lower.", "Another cut of this face gives 1.12 J/m², as the mean of its two sides."]}, "run_times": {"this_property": ["The learned potential PET-OMat, first guess at the structure, which DFT may not use (36 atoms): 13 s on 4 vCPUs (AMD EPYC).", "The learned potential PET-OMat, screening and relaxations of candidate slabs, 5 runs: from 10 s (at most 96 atoms) to 9.2 min (at most 200 atoms, 8 faces) on 16 vCPUs, summing to 16 min.", "r²SCAN+U relaxation in a fixed cell, 12 runs (spin-polarised): from 2.3 min (36 atoms, 108 k-points, 8 steps) to 26 min (108 atoms, 15 k-points, cell with vacuum, 10 steps) on 16 vCPUs, summing to 91 min.", "r²SCAN+U relaxation in a fixed cell, 2 runs (spin-polarised, cell with vacuum): 20 min (216 atoms, 6 k-points, 11 steps) and 38 min (180 atoms, 9 k-points, 9 steps) on 32 vCPUs (Intel Xeon).", "r²SCAN+U single point, 18 runs (spin-polarised): from 14 s (36 atoms, 48 k-points) to 29 min (216 atoms, 12 k-points, cell with vacuum) on 16 vCPUs, summing to 84 min.", "r²SCAN+U single point with band energies, 5 runs (spin-polarised): from 33 s (36 atoms, 45 k-points, bands at 1 k-point) to 49 min (216 atoms, 12 k-points, bands at 17 k-points, cell with vacuum) on 16 vCPUs, summing to 92 min.", "HSE06 single point with band energies (36 atoms, 45 k-points, bands at 8 k-points, spin-polarised): 3.6 min on 32 vCPUs (AMD EPYC).", "HSE06 single point, with its SCF unconverged (144 atoms, 4 k-points, spin-polarised, cell with vacuum): 73 min on 32 vCPUs (Intel Xeon).", "HSE06 single point, out of memory (144 atoms, 4 k-points, spin-polarised, cell with vacuum): 1.9 min on 16 vCPUs (Intel Xeon).", "HSE06 single point, unfinished (72 atoms, 8 k-points, spin-polarised, cell with vacuum): 20 h on 16 vCPUs (Intel Xeon).", "HSE06 single point, unfinished, 2 runs (108 atoms, 4 k-points, spin-polarised, cell with vacuum): 5.0 to 7.5 h each on 32 vCPUs (Intel Xeon).", "r²SCAN+U single point (180 atoms, 9 k-points, spin-polarised, cell with vacuum): 1.9 h on 32 vCPUs (Intel Xeon).", "Together these used 927 vCPU-hours.", "These runs were for 4 cuts of its faces together."]}}